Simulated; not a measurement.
{"material": "amorphous C₆₅H₂₁Si₁₄ at 1.864 g/cm³", "family": "covalent amorphous films", "design": {"base": "C", "second": "H", "second_percent": 21, "third": "Si", "third_percent": 14, "fourth": null, "fourth_percent": 0, "packing": 69}, "nominal_atomic_percent": {"C": 65.0, "H": 21.0, "Si": 14.0}, "method": "Learned potentials (NEPs) cooled 6 melts of about 114 atoms (starting temperature 4000 K) at 8.8 to 140 K/ps, at the design's density. Of several coolings of each, the amorphous one of lowest energy was annealed by the learned potential PET-MAD. The amorphous ones were 5 from NEP89. r²SCAN+rVV10 then relaxed each glass's atoms at 0 K. Springs hindered gas molecules from forming while it was hot, and where there is Si they also hinder any O from bonding to C or H. The density is an input. So fast a quench leaves far more dangling bonds than a real film has, and the composition may really crystallise or unmix. VASP then calculated the cells in r²SCAN+rVV10 at one k-point, without spin. A cell counts as relaxed if no force is over 0.15 eV/Å. A learned potential proposes how the ions follow a strain or a field, and directions in which it slides are pinned. That can leave one cell's modulus a fifth too high. The moduli are Voigt's averages, an upper bound. Neighbours are counted within 0.4 Å of the sum of their covalent radii but not across four-membered rings, and their means are over the atoms other than hydrogen. The mean bond length averages each kind of bond's median, and leaves out bonds to hydrogen. The formation energy is from the elements' crystals and molecules, whose runs had their own cutoff and k-meshes, with no correction. The electrons' responses are plain r²SCAN's. The spectrum is of independent electrons on a finer mesh, with the empty bands raised by HSE06's shift. The index is at 633 nm, from ε∞ in a finite field, with that spectrum's dispersion. A defect's absorption can pull a cell's index below √ε∞.", "check_against_measurements": {"summary": "Against measurements on deposited films, at their measured densities, this method's mean error, and its root-mean-square error in a change, were: Young's modulus 15% high and 31% (9 cases, and 4 with no value); index 31% high and 76% (10 cases, and 7 with no value); dielectric constant κ 4% low and 23% (13 cases, and 1 with no value). Over amorphous materials of all sorts, they were 1% high and 2% for 50 bond lengths, and 1% high and 13% for 53 coordination numbers. The index did no better than predicting no change. No formation energy or thermal conductivity was compared.", "properties": {"Young's modulus": {"bar": "missed, with an error in a change of 31%, against a bar of 22% and 143% for predicting no change", "least_change_taken_as_resolved": "37%"}, "dielectric constant κ": {"bar": "missed, with an error in a change of 23%, against a bar of 15% and 40% for predicting no change", "least_change_taken_as_resolved": "27%"}, "mean bond length": {"bar": "missed, with an error in a change of 2.7% among films, against a bar of 2% and 22% for predicting no change", "least_change_taken_as_resolved": "4%"}, "mean coordination number": {"bar": "missed, with an error in a change of 13% (15% among films), against a bar of 10% and 69% for predicting no change", "least_change_taken_as_resolved": "17%"}}, "failed": {"refractive index": "an error in a change of 76%, against a bar of 3.5% and 18% for predicting no change"}}, "caution": "Some of these results are doubtful; see the notes after them.", "density_g_per_cm3": {"mean": 1.864, "standard_error": 0.0, "cells": 5}, "youngs_modulus_gpa": {"mean": 115.917, "standard_error": 3.641, "cells": 5}, "mean_coordination": {"mean": 3.286, "standard_error": 0.012, "cells": 5}, "mean_bond_length_angstrom": {"mean": 1.63, "standard_error": 0.004, "cells": 5}, "formation_energy_ev_per_atom": {"mean": 0.342, "standard_error": 0.015, "cells": 5}, "pressure_gpa": {"mean": -0.749, "standard_error": 0.561, "cells": 5}, "reuss_lower_bound_on_youngs_modulus_gpa": 86.783, "neighbours": {"C": {"C": {"number": 2.41, "median_distance_angstrom": 1.433}, "H": {"number": 0.294, "median_distance_angstrom": 1.091}, "Si": {"number": 0.466, "median_distance_angstrom": 1.885}}, "H": {"C": {"number": 0.908, "median_distance_angstrom": 1.091}, "Si": {"number": 0.092, "median_distance_angstrom": 1.485}}, "Si": {"C": {"number": 2.162, "median_distance_angstrom": 1.885}, "H": {"number": 0.138, "median_distance_angstrom": 1.485}, "Si": {"number": 1.525, "median_distance_angstrom": 2.35}}}, "notes_on_the_results": {"remarks": ["1 of the 6 melts ended with crystallites or stacked layers, and is left out.", "Cell 1 gave no response to a field. The electrons didn't reach self-consistency.", "Cell 2 gave no response to a field. Its ε∞ was very uneven or far too large, as a level in the gap can make it, and is left out.", "Cell 3 gave no response to a field. Its gap in r²SCAN is under 0.25 eV, which is too narrow for a finite field.", "HSE06's highest filled and lowest empty levels at Γ, which may be a defect's, lie 0.53, 0.94, 0.43 eV apart in the cells. It puts the six levels on each side of the gap 0.46 eV further apart, on average, than r²SCAN does."]}, "run_times": ["melt and quenches on learned NEPs in LAMMPS, and an anneal on PET-MAD-S 1.6, 6 runs (114 to 115 atoms): 6,805 to 7,142 s each on 4 vCPUs (AMD EPYC).", "r²SCAN+rVV10 relaxation in VASP, 5 runs (114 to 115 atoms): 392 to 1,123 s each on 16 vCPUs (AMD EPYC, Intel Xeon).", "r²SCAN response to a field in VASP, with no result, 2 runs: 68 to 2,658 s each on 16 vCPUs (AMD EPYC, Intel Xeon).", "r²SCAN+rVV10 elastic constants in VASP, 5 runs (114 to 115 atoms): 553 to 963 s each on 16 vCPUs (AMD EPYC, Intel Xeon).", "HSE06 levels in VASP, 3 runs (114 to 115 atoms): 107 to 240 s each on 16 vCPUs (AMD EPYC).", "r²SCAN optical spectrum in VASP, 3 runs (114 to 115 atoms): 420 to 958 s each on 16 vCPUs (AMD EPYC).", "r²SCAN response to a field in VASP (114 atoms): 1,147 s on 16 vCPUs (Intel Xeon).", "a step, with no result: 10,694 s on 16 vCPUs (AMD EPYC).", "r²SCAN+rVV10 force constants in VASP (114 atoms): 429 s on 16 vCPUs (Intel Xeon)."]}